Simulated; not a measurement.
{"step": "SiClF3* → SiClF2* + F*", "face": "C49-TiSi₂(021)", "about": "Part of a network of reactions for the thermal atomic layer deposition of TiSi2 on itself. The slab was cut from the crystal at rev-vdW-DF2's lattice (a = 3.537, b = 13.585, c = 3.572 Å), and is 8.6 Å thick, with its lowest 56% of atoms held and Si outermost. In rev-vdW-DF2 it had the lowest surface energy, by only 0.1%, of 34 endings of 9 low-index faces that aren't polar, each in its smallest cell, at chemical potentials midway between those of the film's equilibria with its two neighbouring solids. In rev-vdW-DF2's tests of this slab with Cl, CO and an adatom, a finer k-mesh than the energies' moved an energy of adsorption by up to 0.010 eV (0.7%), a wider cell (where the site was the same) by 0.01 eV (0.8%), and more held layers by 0.04 eV (3.3%), where the percentages are of those energies' mean size. By rev-vdW-DF2's static energies this ending would take up more Si even at the film's Si-poor limit, so a lone fragment here binds to a face that would probably be partly covered. The solid TiSi2 of a cycle's reactions is the usual form, against which this one's static energy is -0.015 eV an atom in rev-vdW-DF2. The film is taken to be this form of the crystal, though it may grow in another, or be amorphous.", "method": "Plane-wave PAW DFT in our DFT code. rev-vdW-DF2 made the structures and vibrations, from starts that learned potentials proposed, and r²SCAN+rVV10, optB88-vdW and RPBE are single points on those structures. optB88-vdW is close kin to rev-vdW-DF2, so their agreement shows little, and RPBE has no dispersion, so it binds large fragments too weakly. A star marks what is adsorbed. Each fragment is alone in its cell on a clean face, where a film that grows is crowded and rough. Energies are electronic, with no zero-point energy unless they say so. The slab is Ti30Si60, with its lowest 50 atoms held, in a cell of 1.36 nm² by 27.5 Å, with a dipole correction. Its k-mesh is 2×2 shifted for structures and 3×3 for energies, which are extrapolated from a Gaussian smearing of 0.2 eV. Each energy had a search for lower electronic states. rev-vdW-DF2's also tested for a magnet, and the other methods have spin only where it found one. Wavenumbers are with the slab held still, so by the reduced mass the stretch of a bond to one of its atoms is too low, by up to about half where that atom is much the lighter. Reactants and products are each at their lowest found, and apart, from runs that aren't among those timed here. For a metal complex that any cycle doses, a whole silane, H2, O2, O3 and N2O, that is only among the forms in which it lands from the gas. Free molecules and solids were relaxed in rev-vdW-DF2 too, in cells and meshes of their own, and each method has one cutoff for them and the slab. Atoms count as bonded within 1.22 times the sum of their covalent radii plus 0.1 Å, and hollows of different stacking aren't told apart.", "search": "The learned potential PET-MAD began 18 scans and 40 guesses with the bonds half made, and refined the lowest, which it also tried at 24 other places. Another learned potential climbed from 32 copies of the lowest tops. DFT tried 4 of the lowest paths, and a lower one may exist. Moves between sites and conformers are taken to be faster than the step. One calculator jumped between all these structures, which is the likely cause of any warning on its trajectory's energy.", "known_errors": ["Against 15 barriers of small molecules on Ru, Rh, Ir and NiAl, derived from measurements (three are those of functionals that match molecular beams, one of them RPBE), the mean absolute error was 0.41 eV (46% of the mean size) in rev-vdW-DF2, 0.50 (55%) in r²SCAN+rVV10, 0.35 (39%) in optB88-vdW and 0.16 (18%) in RPBE. On average rev-vdW-DF2 put the 7 from the gas 0.56 eV (77%) too low, the 5 splittings on the surface 0.29 eV (31%) too low and the 3 recombinations 0.28 eV (22%) too high. In rev-vdW-DF2, 29 differences between them of over 0.2 eV (0.87 on average) were 58% off, and 86% had the right sign. So rev-vdW-DF2 missed our pass mark (0.2 eV and 25%, with differences under 50% off and 85% right in sign). RPBE met it. Trends between faces are barely tested. No measured case had a halogen, a precursor or a large ligand, or was on Mo or a silicide.", "A random 162 steps were searched again on PET-MAD alone, about three times as hard and from another seed. In rev-vdW-DF2 its top was over 0.1 eV lower (about 14% of a typical barrier) in 24, and that much higher in 11. Only 10 of the lower ones were converged saddles that lead to the products, and those were at most 0.5 eV lower.", "As a test of the program alone, VASP made r²SCAN+rVV10 single points on the same structures for 1099 steps of smaller fragments without spin. Its barriers differed from our DFT code's by a mean 0.004 eV (0.6% of their mean size), and by at most 0.03."], "outcome": "The top is a saddle that was converged on DFT's forces, with a negative curvature along its mode. DFT relaxations from its two sides gave the structures before and after it. Those could stop at 0.05 eV/Å, so either may be a shelf and no true minimum. It's the highest point of a path of several stages, not all of which DFT followed. ", "top_above_the_reactants_eV": {"rev-vdW-DF2": 0.53, "r²SCAN+rVV10": 0.58, "optB88-vdW": 0.53, "RPBE": 0.86, "range": "0.33 eV, 53% of their mean size (0.05 eV without RPBE)"}, "top_above_the_free_molecule_eV": {"rev-vdW-DF2": 0.29, "r²SCAN+rVV10": 0.31, "optB88-vdW": 0.21, "RPBE": 0.97, "range": "0.76 eV, 171% of their mean size (0.10 eV without RPBE)", "signs": "agree"}, "reaction_energy_eV": {"rev-vdW-DF2": -0.49, "r²SCAN+rVV10": -0.56, "optB88-vdW": -0.46, "RPBE": -0.1, "range": "0.46 eV, 114% of their mean size (0.10 eV without RPBE)", "signs": "agree"}, "rates": {"about": "By transition-state theory, at kT/h over the highest in free energy of the top and the two sides, with no tunnelling, diffusion or count of equivalent paths. Where two fragments meet, a constant is per site, and is to be multiplied by both coverages. The adsorbate's atoms vibrate harmonically on a rigid slab, with imaginary modes and those under 50 cm⁻¹ raised to that, which understates the entropy of what is loosely bound.", "°C": [200, 300, 400], "forward": {"rev-vdW-DF2_zero_point_change_to_the_top_eV": -0.04, "rev-vdW-DF2_prefactor_over_the_top_at_300_°C_per_s": "4.2e+11", "log10_rate_constant_per_s": {"rev-vdW-DF2": [6.4, 7.3, 8.0], "r²SCAN+rVV10": [5.8, 6.9, 7.6], "optB88-vdW": [6.3, 7.3, 7.9], "RPBE": [2.8, 4.3, 5.4], "range": [3.6, 3.0, 2.6], "range_without_RPBE": [0.6, 0.4, 0.4]}}, "backward": {"rev-vdW-DF2_zero_point_change_to_the_top_eV": 0.0, "rev-vdW-DF2_prefactor_over_the_top_at_300_°C_per_s": "2.0e+12", "log10_rate_constant_per_s": {"rev-vdW-DF2": [1.5, 3.4, 4.7], "r²SCAN+rVV10": [0.2, 2.3, 3.8], "optB88-vdW": [1.7, 3.6, 4.9], "RPBE": [2.1, 3.9, 5.1], "range": [1.9, 1.6, 1.3], "range_without_RPBE": [1.5, 1.3, 1.1]}}, "from_the_gas": {"about": "Of an ideal gas that is trapped at every collision, and then either leaves or takes this step, on 15 sites a nm².", "collisions_per_site_and_s_at_10_Pa": [7400.0, 6700.0, 6200.0], "log10_chance_per_collision": {"rev-vdW-DF2": [-7.3, -6.6, -6.1], "r²SCAN+rVV10": [-7.5, -6.8, -6.3], "optB88-vdW": [-6.5, -5.9, -5.5], "RPBE": [-14.5, -12.6, -11.1], "range": [8.0, 6.7, 5.6], "range_without_RPBE": [1.0, 0.9, 0.8]}}}, "in_rev-vdW-DF2": {"apart": {"SiClF3*": "no bond to the slab", "F*": "F to 1 Si and 1 Ti", "SiClF2*": "Si to 1 Si"}, "along_the_path": {"before": {"eV_against_the_top_on_the_structures_mesh": -0.48, "parting_F1–Si2_Å": 1.58, "bonded": "no bond to the slab"}, "top": {"eV_against_the_top_on_the_structures_mesh": 0.0, "parting_F1–Si2_Å": 1.71, "bonded": "F to 1 Ti; Si to 1 Si"}, "after": {"eV_against_the_top_on_the_structures_mesh": -0.44, "parting_F1–Si2_Å": 2.56, "bonded": "F to 1 Ti; Si to 1 Si"}}, "at_the_top": {"bonds_to_the_slab_Å": {"F1–Ti(s)": [2.23], "Si2–Si(s)": [2.58]}, "own_bonds_Å": {"F1–Si2": 1.71, "Si2–F3": 1.6, "Si2–F4": 1.62, "Si2–Cl5": 2.08}, "bader_charge_e": -0.4, "bader_charges_e": {"F1": -0.89, "Si2": 2.95, "F3": -0.86, "F4": -0.87, "Cl5": -0.73}, "work_function_eV": {"clean": 4.95, "with_it": 5.65}, "d_band_centre_of_the_bonded_atoms_when_clean_eV": 1.01, "largest_move_of_a_slab_atom_Å": 0.2, "wavenumbers_cm-1": "49i 29 53 58 97 122 195 239 271 305 355 464 538 778 870", "structure_Å": "F1 0.00 0.00 1.27; Si2 -0.88 -1.21 2.11; F3 -2.35 -0.66 2.43; F4 -0.75 -2.82 2.27; Cl5 0.14 -0.75 3.88; Ti(s) 0.29 0.30 -0.92; Si(s) -1.52 -1.80 -0.32"}}, "notes": ["SiClF3* is taken as it lands from the gas, with no full bond from its Si to the slab. A form with one may be much lower, and may be the one in which it lands on another face.", "In RPBE the reactant lies above the free molecule at this structure, so that method's rates here mean little."], "run_times": ["a search for a fragment's poses with the learned potential PET-MAD (95 atoms): 644 s on 16 vCPUs (Intel Xeon).", "a search for a step's saddles with the learned potential PET-MAD (95 atoms): 2,866 s on 16 vCPUs (AMD EPYC).", "rev-vdW-DF2 search for a saddle and its ends in our DFT code, with the learned potential PET-MAD choosing the steps, 2 runs (95 atoms): 954 to 2,259 s each on 16 vCPUs (Intel Xeon).", "rev-vdW-DF2 relaxation of a slab in our DFT code (90 atoms): 52 s on 16 vCPUs (Intel Xeon).", "rev-vdW-DF2 single point on a slab in our DFT code, with a search for lower electronic states, 3 runs (90 to 95 atoms): 22 to 932 s each on 16 vCPUs (AMD EPYC, Intel Xeon).", "r²SCAN+rVV10 single point on a slab in our DFT code, with a search for lower electronic states, 2 runs (90 to 95 atoms): 124 to 491 s each on 16 vCPUs (AMD EPYC, Intel Xeon).", "optB88-vdW single point on a slab in our DFT code, with a search for lower electronic states, 2 runs (90 to 95 atoms): 46 to 68 s each on 16 vCPUs (AMD EPYC, Intel Xeon).", "RPBE single point on a slab in our DFT code, with a search for lower electronic states, 2 runs (90 to 95 atoms): 38 to 137 s each on 16 vCPUs (AMD EPYC, Intel Xeon).", "searches for saddles and their ends with a learned potential, and not DFT (95 atoms): 43 s on one shared H100.", "rev-vdW-DF2 force constants of an adsorbate by finite differences in our DFT code (95 atoms): 449 s on 16 vCPUs (AMD EPYC)."]}